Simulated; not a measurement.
{"material": "amorphous Si₅₂Li₃₅Al₁₃ oxide", "family": "silicate glasses and oxynitrides", "design": {"base": "Si", "second": "Al", "second_percent": 13, "third": "Li", "third_percent": 35, "fourth": null, "fourth_percent": 0, "nitrogen": 0}, "nominal_atomic_percent": {"Al": 5.39, "Li": 14.52, "O": 58.51, "Si": 21.58}, "method": "One cell of this glass, which learned potentials quenched from the melt and DFT then relaxed. One cell's values scatter about the glass's. Springs kept the hot anions from pairing. So fast a quench leaves more disorder than a real glass has, and the composition may really crystallise or unmix. VASP then calculated the cells in r²SCAN+rVV10 at one k-point, without spin. A cell counts as relaxed if no force is over 0.15 eV/Å. A learned potential proposes how the ions follow a strain or a field, and directions in which it slides are pinned. That can leave one cell's modulus a fifth too high. The moduli are Voigt's averages, an upper bound. Neighbours are counted within 1.32 times the cation's usual distance to its three nearest anions, and their means are over the cations. The mean bond length averages each kind of bond's median. The formation energy is from the elements' crystals and molecules, whose runs had their own cutoff and k-meshes, with no correction. The electrons' responses are plain r²SCAN's. The spectrum is of independent electrons on a finer mesh, with the empty bands raised by HSE06's shift. Tauc's line is fitted where α is 30,000 to 200,000 per cm, and no gap is given where it ends well below the cells' lowest transitions. The index is at 633 nm, from ε∞ in a finite field, with that spectrum's dispersion.", "check_against_measurements": {"summary": "Against measurements on dense films and bulk glasses of oxides and oxynitrides, this method's mean error, and its root-mean-square error in a change, were: density 1% low and 5% (45 cases); Young's modulus 18% low and 21% (29 cases); index 1% high and 3% (34 cases); dielectric constant κ 3% low and 37% (76 cases); Tauc gap 13% low and 23% (31 cases, and 1 with no value). Over amorphous materials of all sorts, they were 1% high and 2% for 50 bond lengths, and 1% high and 13% for 53 coordination numbers. No formation energy or thermal conductivity was compared.", "properties": {"density": {"bar": "met", "least_change_taken_as_resolved": "12%"}, "Young's modulus": {"bar": "missed, with an error in a change of 21% (23% among films), against a bar of 11% and 64% for predicting no change", "least_change_taken_as_resolved": "26%"}, "refractive index": {"bar": "missed, with an error in a change of 4.1% among films, against a bar of 3.5% and 19% for predicting no change", "least_change_taken_as_resolved": "7%"}, "dielectric constant κ": {"bar": "missed, with an error in a change of 37% (45% among films), against a bar of 15% and 90% for predicting no change", "least_change_taken_as_resolved": "45%"}, "Tauc gap": {"bar": "missed, with an error in a change of 23%, against a bar of 9% and 39% for predicting no change", "least_change_taken_as_resolved": "26%"}, "mean bond length": {"bar": "missed, with an error in a change of 2.7% among films, against a bar of 2% and 22% for predicting no change", "least_change_taken_as_resolved": "4%"}, "mean coordination number": {"bar": "missed, with an error in a change of 13% (15% among films), against a bar of 10% and 69% for predicting no change", "least_change_taken_as_resolved": "17%"}}}, "atoms_in_the_cell": {"Al": 5, "Li": 15, "O": 59, "Si": 22}, "density_g_per_cm3": 2.288, "youngs_modulus_gpa": 68.474, "mean_coordination": 3.857, "mean_bond_length_angstrom": 1.76, "formation_energy_ev_per_atom": -2.854, "static_dielectric_constant": 5.419, "refractive_index": 1.513, "tauc_gap_ev": 6.429, "bulk_modulus_gpa": 42.086, "shear_modulus_gpa": 27.861, "electronic_dielectric_constant": 2.26, "hse06_gap_between_levels_at_gamma_ev": 6.047, "failures": [], "structure_from_the_learned_potential": {"cubic_cell_side_angstrom": 10.944, "positions_angstrom": {"Al": [[7.977, 5.787, 1.0], [6.33, 7.358, 7.866], [5.898, 1.399, 3.182], [2.102, 8.569, 2.401], [4.633, 8.379, 4.026]], "Li": [[0.249, 3.116, 5.042], [8.834, 0.774, 3.061], [3.647, 2.853, 5.32], [0.114, 8.986, 10.63], [3.698, 0.965, 6.817], [6.471, 2.352, 6.489], [7.875, 10.542, 7.696], [8.196, 8.931, 1.535], [5.209, 4.253, 0.203], [4.566, 9.371, 8.128], [7.15, 2.341, 9.31], [2.325, 3.32, 10.619], [1.628, 3.147, 7.792], [1.12, 1.19, 6.279], [4.377, 6.156, 2.275]], "O": [[9.724, 6.684, 8.977], [2.037, 2.57, 3.021], [7.556, 10.193, 5.86], [4.679, 2.645, 3.241], [0.546, 0.602, 4.057], [7.435, 5.392, 4.68], [7.497, 6.831, 10.523], [9.865, 9.606, 5.112], [3.949, 8.841, 2.404], [3.232, 7.942, 4.924], [5.25, 6.164, 0.664], [5.322, 7.66, 9.311], [1.87, 0.77, 10.613], [7.863, 6.814, 2.377], [10.333, 2.142, 6.369], [1.059, 9.037, 3.666], [0.922, 9.891, 8.852], [7.833, 7.904, 4.749], [3.231, 4.8, 3.253], [0.68, 5.474, 7.349], [9.663, 5.485, 0.709], [0.087, 7.985, 7.203], [5.262, 10.8, 7.083], [5.083, 7.865, 6.759], [9.534, 3.279, 2.13], [2.547, 0.222, 2.29], [2.149, 6.87, 2.307], [9.618, 3.358, 8.649], [7.198, 4.219, 1.105], [2.974, 3.734, 8.936], [6.04, 8.75, 0.727], [7.978, 1.502, 7.781], [3.925, 10.247, 0.216], [7.427, 1.876, 2.395], [1.128, 10.13, 6.178], [5.548, 0.067, 2.122], [5.385, 9.775, 4.556], [0.114, 3.367, 0.003], [2.93, 1.024, 4.984], [0.735, 4.734, 2.299], [8.24, 10.008, 3.137], [9.315, 6.054, 6.411], [7.741, 8.353, 8.38], [1.91, 3.618, 5.973], [3.124, 5.969, 6.61], [5.576, 6.973, 3.642], [4.638, 2.778, 6.992], [2.705, 8.482, 7.509], [8.571, 2.306, 10.867], [9.254, 8.751, 10.67], [1.555, 9.318, 0.873], [1.217, 5.771, 4.688], [5.623, 3.366, 9.451], [6.858, 5.812, 7.316], [6.203, 1.228, 4.913], [3.578, 3.498, 0.949], [10.577, 1.131, 9.544], [8.127, 3.661, 6.452], [1.894, 1.255, 7.985]], "Si": [[9.96, 2.556, 10.005], [2.444, 10.671, 0.742], [7.167, 6.755, 3.828], [0.397, 10.015, 4.7], [5.857, 7.348, 10.787], [8.332, 9.435, 4.616], [2.106, 1.07, 3.636], [1.768, 5.191, 6.14], [4.414, 3.354, 8.448], [3.432, 3.326, 2.499], [1.116, 0.569, 9.167], [10.529, 4.291, 1.296], [1.202, 9.106, 7.429], [8.645, 7.759, 9.604], [1.795, 5.593, 3.175], [8.094, 2.925, 1.412], [4.944, 9.766, 1.398], [5.994, 10.732, 5.665], [3.549, 7.525, 6.432], [7.903, 5.257, 6.239], [9.081, 2.555, 7.255], [10.391, 6.521, 7.504]]}}, "structure_relaxed_by_dft": {"cubic_cell_side_angstrom": 10.933, "positions_angstrom": {"Al": [[7.976, 5.788, 0.98], [6.335, 7.371, 7.843], [5.895, 1.408, 3.201], [2.107, 8.566, 2.385], [4.618, 8.371, 4.02]], "Li": [[0.239, 3.112, 5.012], [8.839, 0.804, 3.103], [3.665, 2.851, 5.304], [0.139, 8.948, 10.6], [3.673, 0.944, 6.808], [6.46, 2.343, 6.502], [7.862, 10.49, 7.713], [8.195, 8.956, 1.517], [5.202, 4.255, 0.203], [4.552, 9.352, 8.158], [7.124, 2.288, 9.326], [2.309, 3.356, 10.618], [1.621, 3.147, 7.78], [1.106, 1.195, 6.256], [4.35, 6.158, 2.255]], "O": [[9.716, 6.674, 8.967], [2.026, 2.572, 3.029], [7.546, 10.173, 5.862], [4.669, 2.645, 3.261], [0.537, 0.601, 4.053], [7.408, 5.374, 4.679], [7.49, 6.842, 10.503], [9.86, 9.576, 5.117], [3.947, 8.848, 2.397], [3.213, 7.943, 4.917], [5.23, 6.174, 0.639], [5.335, 7.707, 9.288], [1.868, 0.776, 10.591], [7.849, 6.794, 2.369], [10.311, 2.138, 6.357], [1.055, 9.027, 3.643], [0.922, 9.873, 8.836], [7.818, 7.888, 4.744], [3.225, 4.797, 3.273], [0.679, 5.44, 7.348], [9.66, 5.486, 0.689], [0.104, 7.953, 7.178], [5.253, 10.772, 7.094], [5.085, 7.846, 6.731], [9.532, 3.29, 2.133], [2.538, 0.234, 2.275], [2.175, 6.869, 2.312], [9.598, 3.356, 8.645], [7.196, 4.221, 1.088], [2.966, 3.752, 8.926], [6.047, 8.757, 0.732], [7.967, 1.479, 7.788], [3.936, 10.256, 0.206], [7.419, 1.896, 2.422], [1.137, 10.111, 6.165], [5.547, 0.088, 2.124], [5.375, 9.761, 4.554], [0.119, 3.354, 0.005], [2.93, 1.004, 4.975], [0.747, 4.743, 2.284], [8.238, 10.012, 3.143], [9.306, 6.031, 6.398], [7.752, 8.362, 8.354], [1.905, 3.599, 5.948], [3.117, 5.955, 6.595], [5.559, 6.969, 3.628], [4.625, 2.766, 6.992], [2.712, 8.462, 7.507], [8.572, 2.285, 10.875], [9.25, 8.757, 10.655], [1.571, 9.305, 0.855], [1.2, 5.774, 4.689], [5.614, 3.347, 9.452], [6.854, 5.813, 7.321], [6.196, 1.226, 4.929], [3.576, 3.504, 0.96], [10.562, 1.123, 9.523], [8.097, 3.646, 6.458], [1.897, 1.251, 7.964]], "Si": [[9.949, 2.547, 9.996], [2.448, 10.669, 0.729], [7.15, 6.739, 3.821], [0.397, 9.996, 4.69], [5.853, 7.364, 10.767], [8.325, 9.419, 4.619], [2.1, 1.067, 3.629], [1.762, 5.173, 6.129], [4.401, 3.334, 8.451], [3.425, 3.328, 2.513], [1.115, 0.565, 9.147], [10.527, 4.296, 1.288], [1.209, 9.084, 7.415], [8.643, 7.761, 9.588], [1.794, 5.596, 3.18], [8.088, 2.927, 1.421], [4.947, 9.774, 1.399], [5.985, 10.713, 5.672], [3.548, 7.509, 6.418], [7.887, 5.243, 6.236], [9.06, 2.543, 7.254], [10.384, 6.495, 7.494]]}}, "run_times": ["melt and quench on the learned potential PET-MAD-S 1.6 (with VASP's single points, to correct its pressure), 6 runs (99 to 101 atoms): 3,367 to 5,909 s each on 4 vCPUs (AMD EPYC, Intel Xeon).", "r²SCAN+rVV10 relaxation in VASP, 6 runs (99 to 101 atoms): 279 to 900 s each on 16 vCPUs (AMD EPYC).", "r²SCAN response to a field in VASP, 4 runs (99 to 101 atoms): 747 to 1,358 s each on 16 vCPUs (AMD EPYC).", "r²SCAN+rVV10 force constants in VASP, 4 runs (99 to 101 atoms): 443 to 1,631 s each on 16 vCPUs (AMD EPYC, Intel Xeon).", "r²SCAN+rVV10 elastic constants in VASP, 6 runs (99 to 101 atoms): 659 to 884 s each on 16 vCPUs (AMD EPYC, Intel Xeon).", "HSE06 levels in VASP, 4 runs (99 to 101 atoms): 108 to 124 s each on 16 vCPUs (AMD EPYC).", "r²SCAN optical spectrum in VASP, 4 runs (99 to 101 atoms): 397 to 581 s each on 16 vCPUs (AMD EPYC, Intel Xeon)."]}